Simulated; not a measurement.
{"material": "amorphous Ge₁₁In₁₁Te₇₈", "family": "selector and phase-change alloys", "design": {"base": "Te", "second": "In", "second_percent": 11, "third": "Ge", "third_percent": 11, "fourth": null, "fourth_percent": 0}, "nominal_atomic_percent": {"Ge": 11.0, "In": 11.0, "Te": 78.0}, "method": "One cell of this glass, which learned potentials quenched from the melt and DFT then relaxed. One cell's values scatter about the glass's. The melts were cooled under a load, which was chosen to bring six trial glasses near their measured densities. So fast a quench leaves more disorder than a real glass has, and the composition may really crystallise or unmix. VASP then calculated the cells in r²SCAN+rVV10 at one k-point, without spin. A cell counts as relaxed if no force is over 0.15 eV/Å. A learned potential proposes how the ions follow a strain or a field, and directions in which it slides are pinned. That can leave one cell's modulus a fifth too high. The moduli are Voigt's averages, an upper bound. Neighbours are counted within 0.4 Å of the sum of their covalent radii but not across four-membered rings, and their means are over the atoms. The mean bond length averages each kind of bond's median. The formation energy is from the elements' crystals and molecules, whose runs had their own cutoff and k-meshes, with no correction. The electrons' responses are plain r²SCAN's. The spectrum is of independent electrons on a finer mesh, with the empty bands raised by HSE06's shift. Tauc's line is fitted where α is 100,000 to 400,000 per cm. The index is at 1550 nm, from that spectrum alone. The index leaves out the defects' absorption, below the Tauc gap or under 0.25 eV in r²SCAN. A nearly gapless cell's index can be a fifth from the others'.", "check_against_measurements": {"summary": "Against measurements on chalcogenide films and glasses, this method's mean error, and its root-mean-square error in a change, were: density 3% low and 4% (32 cases, and 1 with no value); Young's modulus 14% low and 20% (32 cases); index 7% high and 11% (18 cases); dielectric constant κ 4% high and 24% (8 cases, and 2 with no value); Tauc gap 22% low and 29% (27 cases). Over amorphous materials of all sorts, they were 1% high and 2% for 50 bond lengths, and 1% high and 13% for 53 coordination numbers. Between like materials the Tauc gap did no better than predicting no change. There were too few cases to judge dielectric constant κ. No formation energy or thermal conductivity was compared.", "properties": {"density": {"bar": "met", "least_change_taken_as_resolved": "10%"}, "Young's modulus": {"bar": "missed, with an error in a change of 20%, against a bar of 13% and 44% for predicting no change", "least_change_taken_as_resolved": "22%"}, "refractive index": {"bar": "missed, with an error in a change of 11%, against a bar of 3.5% and 22% for predicting no change", "least_change_taken_as_resolved": "13%"}, "mean bond length": {"bar": "missed, with an error in a change of 2.7% among films, against a bar of 2% and 22% for predicting no change", "least_change_taken_as_resolved": "4%"}, "mean coordination number": {"bar": "missed, with an error in a change of 13% (15% among films), against a bar of 10% and 69% for predicting no change", "least_change_taken_as_resolved": "17%"}}, "failed": {"Tauc gap, between like materials": "an error in a change of 29%, against a bar of 9% and 24% for predicting no change"}}, "atoms_in_the_cell": {"Ge": 11, "In": 12, "Te": 79}, "density_g_per_cm3": 5.647, "youngs_modulus_gpa": 21.236, "mean_coordination": 2.745, "mean_bond_length_angstrom": 2.803, "formation_energy_ev_per_atom": -0.034, "static_dielectric_constant": 35.205, "refractive_index": 4.556, "tauc_gap_ev": 0.62, "bulk_modulus_gpa": 15.772, "shear_modulus_gpa": 8.324, "electronic_dielectric_constant": 16.302, "hse06_gap_between_levels_at_gamma_ev": 0.785, "failures": [], "structure_from_the_learned_potential": {"cubic_cell_side_angstrom": 15.235, "positions_angstrom": {"Ge": [[12.079, 15.188, 9.432], [2.463, 5.675, 4.148], [12.659, 3.777, 0.474], [3.552, 13.349, 3.378], [13.627, 4.379, 7.909], [4.715, 13.264, 7.684], [8.05, 14.298, 9.345], [2.385, 5.739, 8.046], [3.729, 1.654, 3.615], [0.283, 13.591, 7.015], [5.567, 4.708, 5.286]], "In": [[12.631, 11.663, 4.202], [14.958, 13.559, 12.056], [3.439, 0.699, 14.593], [9.128, 5.279, 14.894], [12.643, 7.466, 11.267], [7.382, 7.483, 3.611], [1.8, 9.98, 6.078], [12.959, 13.504, 0.317], [5.753, 6.85, 9.951], [6.71, 13.742, 13.167], [5.936, 10.693, 10.367], [5.323, 3.994, 13.296]], "Te": [[13.324, 4.884, 12.263], [12.047, 9.661, 12.985], [9.344, 6.025, 4.938], [3.632, 11.419, 9.079], [1.72, 14.699, 10.475], [13.308, 9.101, 7.689], [9.652, 9.192, 9.626], [6.45, 7.502, 12.598], [3.92, 13.776, 12.888], [10.781, 10.142, 5.683], [3.105, 7.563, 9.705], [1.695, 2.381, 13.06], [8.106, 12.322, 11.101], [3.776, 2.976, 11.182], [14.371, 1.921, 0.434], [10.456, 6.5, 9.696], [10.887, 1.184, 6.89], [8.467, 12.499, 15.057], [6.21, 4.174, 9.305], [12.976, 0.377, 11.972], [11.525, 12.556, 9.148], [1.135, 7.113, 6.202], [2.211, 0.429, 1.903], [7.149, 8.875, 8.472], [5.707, 0.063, 8.954], [6.421, 12.077, 6.1], [1.797, 2.172, 5.395], [0.729, 4.038, 9.106], [3.748, 6.14, 14.046], [11.042, 7.41, 15.197], [13.611, 6.162, 15.159], [12.151, 6.541, 7.034], [13.975, 14.064, 4.948], [5.561, 15.223, 4.432], [5.156, 7.274, 5.283], [11.207, 3.306, 13.533], [0.709, 12.344, 2.926], [7.742, 1.173, 12.878], [11.133, 14.004, 13.351], [7.863, 4.886, 12.367], [3.43, 8.964, 1.909], [13.109, 2.701, 5.974], [12.126, 3.602, 9.897], [2.743, 14.33, 6.289], [2.217, 10.212, 11.929], [4.852, 12.429, 1.138], [7.131, 13.793, 2.015], [7.899, 3.83, 5.992], [1.496, 6.985, 2.025], [0.378, 13.702, 14.735], [9.956, 0.943, 15.172], [10.226, 14.007, 3.407], [9.272, 1.103, 4.605], [14.449, 9.788, 14.863], [14.869, 7.915, 9.675], [11.271, 4.32, 2.632], [7.758, 9.414, 0.279], [6.87, 6.695, 0.959], [14.988, 9.883, 3.949], [12.2, 0.476, 1.968], [11.066, 8.307, 3.564], [11.887, 11.265, 1.48], [4.279, 10.731, 4.741], [4.129, 3.722, 7.331], [0.918, 8.214, 13.332], [0.251, 11.251, 8.168], [1.77, 4.488, 15.106], [8.875, 3.237, 1.66], [13.364, 6.844, 4.34], [4.739, 3.946, 2.879], [0.419, 3.928, 3.807], [8.261, 10.075, 2.965], [1.88, 10.966, 0.673], [4.86, 10.075, 12.971], [9.358, 1.023, 10.395], [13.607, 11.285, 11.097], [5.852, 2.025, 0.011], [9.359, 13.408, 7.308], [14.912, 0.295, 8.671]]}}, "structure_relaxed_by_dft": {"cubic_cell_side_angstrom": 15.333, "positions_angstrom": {"Ge": [[12.091, 15.146, 9.512], [2.633, 5.848, 4.101], [12.629, 3.842, 0.422], [3.549, 13.571, 3.321], [13.809, 4.389, 7.878], [4.685, 13.275, 7.636], [8.063, 14.293, 9.42], [2.456, 5.753, 8.068], [3.934, 1.768, 3.662], [0.231, 13.598, 7.069], [5.785, 4.862, 5.43]], "In": [[12.915, 11.679, 4.237], [15.041, 13.5, 12.205], [3.338, 0.673, 14.666], [8.886, 5.518, 15.256], [12.736, 7.372, 11.252], [7.429, 7.708, 3.676], [2.088, 10.004, 6.342], [13.005, 13.754, 0.404], [5.911, 6.841, 9.952], [6.628, 13.739, 13.394], [5.941, 10.678, 10.312], [5.276, 3.973, 13.445]], "Te": [[13.411, 4.778, 12.198], [12.066, 9.623, 12.905], [9.491, 6.255, 4.904], [3.587, 11.425, 9.061], [1.685, 14.705, 10.614], [13.434, 9.048, 7.593], [9.571, 9.113, 10.368], [6.454, 7.431, 12.674], [3.834, 13.84, 12.943], [10.951, 10.173, 5.605], [3.221, 7.515, 9.761], [1.626, 2.401, 13.14], [8.019, 12.362, 11.253], [3.744, 2.94, 11.311], [14.5, 2.161, 0.698], [10.482, 6.538, 9.715], [11.058, 1.366, 6.878], [8.578, 12.599, 15.207], [6.291, 4.12, 9.427], [13.05, 0.23, 12.051], [11.538, 12.52, 9.299], [1.241, 7.172, 6.226], [2.246, 0.631, 1.99], [7.413, 8.893, 8.575], [5.743, 15.296, 8.882], [6.335, 11.912, 6.109], [2.06, 2.375, 5.51], [0.789, 4.042, 9.117], [3.691, 6.18, 13.999], [10.972, 7.516, 15.182], [13.542, 6.207, 15.098], [12.268, 6.444, 6.923], [13.984, 14.152, 5.065], [5.674, 15.292, 4.431], [5.306, 7.446, 5.485], [11.257, 3.158, 13.581], [0.762, 12.363, 2.84], [7.666, 1.098, 13.036], [11.159, 14.085, 13.508], [7.902, 4.89, 12.657], [3.38, 8.941, 1.536], [13.307, 2.732, 5.902], [12.242, 3.556, 9.813], [2.687, 14.331, 6.283], [2.121, 10.239, 11.952], [4.892, 12.637, 1.105], [7.216, 13.952, 2.132], [8.14, 4.123, 6.216], [1.438, 7.037, 1.998], [0.343, 13.912, 14.897], [9.954, 1.06, 15.243], [10.175, 14.325, 3.474], [9.262, 1.339, 4.775], [14.594, 9.837, 14.934], [14.941, 7.916, 9.627], [11.236, 4.474, 2.584], [7.776, 9.658, 0.304], [6.642, 6.938, 1.087], [15.323, 10.004, 4.093], [12.194, 0.632, 2.021], [11.219, 8.423, 3.424], [12.165, 11.379, 1.521], [4.272, 10.846, 4.582], [4.286, 3.742, 7.424], [0.881, 8.202, 13.337], [0.185, 11.238, 8.198], [1.669, 4.61, 15.148], [8.841, 3.283, 1.708], [13.437, 6.76, 4.239], [5.093, 4.046, 2.98], [0.615, 4.03, 3.888], [8.54, 10.21, 2.95], [1.791, 11.062, 0.524], [4.794, 10.034, 12.863], [9.348, 0.897, 10.557], [13.717, 11.234, 11.14], [5.788, 1.945, 0.032], [9.427, 13.392, 7.446], [14.936, 0.164, 8.761]]}}, "run_times": ["melt and quench on a learned NEP in LAMMPS, and an anneal on PET-MAD-S 1.6, 6 runs (97 to 103 atoms): 732 to 1,036 s each on 4 vCPUs (AMD EPYC, Intel Xeon).", "r²SCAN+rVV10 relaxation in VASP, 6 runs (97 to 103 atoms): 687 to 2,102 s each on 16 vCPUs (AMD EPYC, Intel Xeon).", "r²SCAN response to a field in VASP, 3 runs (97 to 102 atoms): 2,881 to 6,570 s each on 16 vCPUs (AMD EPYC).", "r²SCAN+rVV10 force constants in VASP, 2 runs (97 to 102 atoms): 888 to 900 s each on 16 vCPUs (AMD EPYC, Intel Xeon).", "r²SCAN+rVV10 elastic constants in VASP, 5 runs (97 to 103 atoms): 938 to 1,546 s each on 16 vCPUs (AMD EPYC, Intel Xeon).", "HSE06 levels in VASP, 4 runs (97 to 103 atoms): 178 to 271 s each on 16 vCPUs (AMD EPYC, Intel Xeon).", "r²SCAN optical spectrum in VASP, 4 runs (97 to 103 atoms): 504 to 1,218 s each on 16 vCPUs (AMD EPYC).", "r²SCAN response to a field in VASP, with no result: 154 s on 16 vCPUs (AMD EPYC).", "r²SCAN+rVV10 elastic constants in VASP, with no result: 998 s on 16 vCPUs (Intel Xeon)."]}